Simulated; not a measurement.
{"formula": "Mn2Hf3S8", "space_group": "C2/m", "property": "electronic permittivity and Born charges", "method": {"name": "HSE06 perturbation theory, with the ions held, on the structure from r²SCAN, in its magnetic order", "program": "dft", "known_error": "In our tests of HSE06 on 15 magnetic insulators, beside four in which it gave no value or didn't finish, the electronic permittivity was typically 6% from the measured one, and no crystal's mean error was much over 10%, except in two compounds of Eu, whose values were 20 and 51% too high."}, "notes": ["The indices and the reflectance, at normal incidence, hold well below the gap and above the vibrations, and the polarisability is by Clausius and Mossotti's relation. A single permittivity is a mean over directions, and the single index and the reflectance follow from the mean electronic permittivity. The principal indices are listed lowest first, and the birefringence is their spread.", "Tensors have x along a and y in the plane of a and b, and a Born tensor is that of the atom at its site's listed position, with a row for each direction of the field. An element's sites are numbered in the structure's order.", "The structure's stability wasn't tested in HSE06.", "The values leave out spin–orbit coupling.", "The remaining notes are on the crystal's structure and ground state.", "r²SCAN can choose the wrong magnetic order, or give one to a crystal that really has none."], "caution": "Some of these results are doubtful; see the notes after them.", "structure": {"cell": {"a": 12.002, "b": 7.289, "c": 6.407, "beta": 95.86}, "sites": [["Mn", "4i", 0.2822, 0, 0.9371], ["Hf", "2a", 0, 0, 0], ["Hf", "4h", 0, 0.254, 0.5], ["S", "4i", 0.1173, 0, 0.3493], ["S", "4i", 0.3813, 0, 0.6271], ["S", "8j", 0.1262, 0.2385, 0.851]], "relaxed_in": "r²SCAN", "starting_structure": "a calculated one from the Alexandria database"}, "values": {"electronic_permittivity": 7.12, "refractive_index": 2.67, "principal_refractive_indices": [2.535, 2.722, 2.744], "birefringence": 0.209, "reflectance_below_the_gap": 0.207, "electronic_polarisability_Å3_per_formula_unit": 44.7, "electronic_permittivity_tensor": [[6.43, 0, 0.05], [0, 7.53, 0], [0.05, 0, 7.41]], "born_charges_e": [{"site": "Mn", "mean": 2.65, "tensor": [[3.08, 0, -0.01], [0, 2.54, 0], [0.17, 0, 2.34]]}, {"site": "Hf1", "mean": 5.14, "tensor": [[4.26, 0, -1.88], [0, 4.78, 0], [-0.71, 0, 6.37]]}, {"site": "Hf2", "mean": 5.19, "tensor": [[3.17, 0, 0.68], [0, 6.74, 0], [-0.03, 0, 5.67]]}, {"site": "S1", "mean": -2.61, "tensor": [[-1.46, 0, 0.29], [0, -3.05, 0], [0.41, 0, -3.31]]}, {"site": "S2", "mean": -2.62, "tensor": [[-2.14, 0, 1.01], [0, -3.74, 0], [1.1, 0, -1.98]]}, {"site": "S3", "mean": -2.59, "tensor": [[-2.39, -0.48, -0.51], [-0.63, -2.44, 0.41], [-0.65, 0.29, -2.95]]}]}, "ground_state": {"method": "r²SCAN", "program": "dft", "energy_above_hull_meV_per_atom": 40, "magnetic_order": "antiferromagnetic"}, "notes_on_the_results": {"notes": ["Those differ slightly, which adds to the error of any difference between the runs, and can by itself fail a check.", "The field's first k-mesh was too coarse, so HSE06's response is from a finer one.", "Where the gap without exact exchange is narrow or closed, as it is here, HSE06's electronic permittivity can be far off.", "The remaining notes are on the crystal's structure and ground state.", "Without a U, the gap in r²SCAN of a compound with moments on an open d shell can be several times too narrow."]}, "run_times": {"this_property": ["HSE06 single point (26 atoms, 18 k-points, spin-polarised): 3.1 min on 16 vCPUs (Intel Xeon).", "HSE06 DFPT permittivity and Born charges with their ground state (26 atoms, 18 k-points, spin-polarised): 83 min on 32 vCPUs (Intel Xeon).", "PBEsol+U single point (26 atoms, 16 k-points, spin-polarised): 44 s on 4 vCPUs (Intel Xeon).", "PBEsol+U single point (26 atoms, 72 k-points, spin-polarised): 25 s on 16 vCPUs (Intel Xeon).", "PBEsol+U single point with band energies, 2 runs (26 atoms, 72 k-points, spin-polarised): 37 s (bands at 13 k-points) and 77 s (bands at 89 k-points) on 16 vCPUs (Intel Xeon).", "HSE06 DFPT permittivity and Born charges with their ground state (26 atoms, 75 k-points, further k-points of its own for the field's response, spin-polarised): 2.7 h on 32 vCPUs (Intel Xeon).", "Together these used 133 vCPU-hours."]}}